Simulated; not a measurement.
{"formula": "Ba4Mo3O10", "space_group": "C2/m", "property": "Bader charges", "method": {"name": "r²SCAN+U (U = 2.7 eV on Mo), with Bader's analysis of the density", "program": "our DFT code", "known_error": "In our tests on over 100 crystals, our DFT code's and VASP's mean charges of an element differed by 0.01 e in the median, and by about 0.3 e at most, in perchlorates, where our DFT code's match a calculation with all the electrons."}, "notes": ["Sites are numbered by element in the order of the structure's list, and are given only where an element's atoms differ by 0.05 e or more.", "A Bader charge is not an oxidation state: in a salt it's usually smaller, and in an alloy it also counts how the atoms share the space.", "Our own script averages the atoms' charges, and gives any maximum of the density on a bond between two like atoms of a non-metal or metalloid to those atoms.", "Electrons between the atoms, as in an electride, count as an atom's unless the density has a maximum there.", "The remaining notes are on the crystal's structure and ground state.", "The crystal's structure is within 0.1 Å of space group Immm.", "r²SCAN+U can choose the wrong magnetic order, or give one to a crystal that really has none.", "With a U, an order of the d orbitals can distort a crystal far more than it really does."], "caution": "The crystal's structure or ground state is in some doubt; see the notes after the results.", "values": {"mean_charges_e": {"Ba": 1.56, "Mo": 2.29, "O": -1.31}, "charges_of_unlike_sites_e": {"Mo1": 2.39, "Mo2": 2.23, "O1": -1.26, "O2": -1.3, "O3": -1.31, "O4": -1.37, "O5": -1.26, "O6": -1.33}, "mean_basin_volumes_Å3": {"Ba": 22.1, "Mo": 10.3, "O": 12.8}}, "structure": {"cell": {"a": 5.727, "b": 29.901, "c": 4.004, "beta": 133.89}, "sites": [["Ba", "4g", 0, 0.2967, 0], ["Ba", "4g", 0, 0.431, 0], ["Mo", "2a", 0, 0, 0], ["Mo", "4g", 0, 0.1384, 0], ["O", "2c", 0, 0, 0.5], ["O", "2d", 0, 0.5, 0.5], ["O", "4g", 0, 0.0669, 0], ["O", "4g", 0, 0.2073, 0], ["O", "4h", 0, 0.1373, 0.5], ["O", "4h", 0, 0.3623, 0.5]], "relaxed_in": "r²SCAN+U (U = 2.7 eV on Mo)", "starting_structure": "a calculated one from the Alexandria database"}, "ground_state": {"method": "r²SCAN+U", "program": "our DFT code", "energy_above_hull_meV_per_atom": 23, "magnetic_order": "antiferromagnetic"}, "notes_on_the_results": {"notes": ["The remaining notes are on the crystal's structure and ground state.", "The crystal's relaxation began in space group I4/mmm with 17 atoms in the primitive cell, and didn't keep that symmetry.", "Another structure of this formula, one from Alexandria in space group Cmmm, lies 11 meV per atom below the crystal.", "The crystal comes out as a metal with its U, which suits insulators: a U favours moments, and an order of charges or orbitals that would open a gap can be missed."]}, "run_times": {"this_property": ["Our DFT code, r²SCAN+U single point with Bader charges (34 atoms, 288 k-points, spin-polarised): 2.6 min on 32 vCPUs (AMD EPYC)."]}}